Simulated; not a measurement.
{"formula": "Sn3N4", "space_group": "Fd-3m", "property": "formation and cohesive energy", "units": {"formation energy": "eV per atom", "cohesive energy": "eV per atom"}, "notes": ["These energies are for 0 K, without zero-point motion, and without spin–orbit coupling unless their method names it.", "The starting structure is a calculated one from the Materials Project, with 14 atoms in the primitive cell.", "A method without structure_from relaxed the crystal itself. Its time sums all of its runs on this crystal, with any search of magnetic orders. A method with structure_from starts from that ground state, whose runs its time leaves out, and so does one with relaxed_again_from, which then relaxes the crystal by its own method. Runs on elements and free atoms, which many crystals share, are mostly left out too. Machines differ, so like runs' times can differ severalfold. K-points are counted before symmetry."], "calculated": {"the local density approximation": [{"method": "LDA", "program": "our DFT code", "notes": ["Its PAW files were made for PBE, and in tests two programs' LDA formation energies typically differed by 0.01 eV per atom, and by 0.02 in oxides."], "values": {"formation energy": -0.081}, "vCPU_hours": 0.022, "longest_run": "Our DFT code, LDA single point with band energies (14 atoms, 5×5×5 k-mesh, bands at 47 k-points): 5 s on 4 vCPUs (AMD EPYC)"}], "GGAs": [{"method": "AM05", "program": "VASP 6.6.1", "notes": ["H₂ and N₂ may have been run in smaller boxes in this functional, which moves their energies by about 4 and 3 meV per atom."], "values": {"formation energy": 0.155}}, {"method": "BLYP", "program": "our DFT code", "values": {"formation energy": 0.473}, "vCPU_hours": 0.12, "longest_run": "Our DFT code, BLYP single point with band energies (14 atoms, 6×6×6 k-mesh, bands at 145 k-points): 18 s on 16 vCPUs (Intel Xeon)"}, {"method": "PBE", "program": "VASP 6.6.1", "values": {"formation energy": 0.249}}, {"method": "PBE", "program": "our DFT code", "values": {"formation energy": 0.255}, "vCPU_hours": 0.03, "longest_run": "Our DFT code, PBE relaxation (14 atoms, 5×5×5 k-mesh, 5 steps): 5 s on 4 vCPUs (AMD EPYC)"}, {"method": "PBEsol", "program": "our DFT code", "values": {"formation energy": 0.087}, "vCPU_hours": 0.023, "longest_run": "Our DFT code, PBEsol relaxation (14 atoms, 5×5×5 k-mesh, 4 steps): 5 s on 4 vCPUs (AMD EPYC)"}, {"method": "PBEsol", "program": "VASP 6.6.1", "values": {"formation energy": 0.074}}, {"method": "revPBE", "program": "our DFT code", "values": {"formation energy": 0.399}, "vCPU_hours": 0.031, "longest_run": "Our DFT code, revPBE relaxation (14 atoms, 5×5×5 k-mesh, 5 steps): 5 s on 4 vCPUs (AMD EPYC)"}, {"method": "RPBE", "program": "our DFT code", "values": {"formation energy": 0.419}, "vCPU_hours": 0.038, "longest_run": "Our DFT code, RPBE relaxation (14 atoms, 5×5×5 k-mesh, 5 steps): 5 s on 4 vCPUs (AMD EPYC)"}], "GGAs with dispersion forces": [{"method": "BEEF-vdW", "program": "VASP 6.6.1", "values": {"formation energy": 0.287}}, {"method": "optB86b-vdW", "program": "VASP 6.6.1", "values": {"formation energy": 0.061}}, {"method": "optB88-vdW", "program": "VASP 6.6.1", "values": {"formation energy": 0.097}}, {"method": "PBE+D3", "program": "our DFT code", "values": {"formation energy": 0.115}, "vCPU_hours": 0.024, "longest_run": "Our DFT code, PBE+D3 relaxation (14 atoms, 5×5×5 k-mesh, 5 steps): 5 s on 4 vCPUs (AMD EPYC)"}, {"method": "rev-vdW-DF2", "program": "VASP 6.6.1", "values": {"formation energy": 0.093}}, {"method": "revPBE+D3", "program": "our DFT code", "values": {"formation energy": 0.129}, "vCPU_hours": 0.024, "longest_run": "Our DFT code, revPBE+D3 relaxation (14 atoms, 5×5×5 k-mesh, 5 steps): 5 s on 4 vCPUs (AMD EPYC)"}, {"method": "rVV10", "program": "VASP 6.6.1", "values": {"formation energy": 0.179}}, {"method": "vdW-DF-cx", "program": "VASP 6.6.1", "values": {"formation energy": 0.057}}, {"method": "vdW-DF2", "program": "VASP 6.6.1", "values": {"formation energy": 0.381}}, {"method": "vdW-DF3-opt2", "program": "VASP 6.6.1", "values": {"formation energy": 0.065}}], "meta-GGAs": [{"method": "LAK", "program": "VASP 6.6.1", "values": {"formation energy": 0.125}}, {"method": "MS2", "program": "VASP 6.6.1", "values": {"formation energy": 0.129}}, {"method": "OFR2", "program": "VASP 6.6.1", "notes": ["In our tests this functional took one or more elements, which it isn't run on, to energies that seem too low by over 0.1 eV per atom. A compound could do the same."], "values": {"formation energy": 0.045}}, {"method": "r²SCAN", "program": "our DFT code", "values": {"formation energy": 0.08, "cohesive energy": 4.05}, "vCPU_hours": 0.047, "longest_run": "Our DFT code, r²SCAN single point (14 atoms, 6×6×6 k-mesh): 9 s on 4 vCPUs (AMD EPYC)"}, {"method": "r²SCAN", "program": "VASP 6.6.1", "values": {"formation energy": 0.087, "cohesive energy": 4.02}}, {"method": "r²SCAN", "program": "ABINIT 10.8.3", "notes": ["With this program's PAW files, the formation energies of some oxides, nitrides and fluorides lay 0.04 to 0.07 eV per atom from another program's in tests."], "values": {"formation energy": 0.097}}, {"method": "r²SCAN+D3", "program": "our DFT code", "values": {"formation energy": 0.002}, "vCPU_hours": 0.03, "longest_run": "Our DFT code, r²SCAN+D3 relaxation (14 atoms, 5×5×5 k-mesh, 5 steps): 6 s on 4 vCPUs (AMD EPYC)"}, {"method": "r²SCAN+D4", "program": "our DFT code", "values": {"formation energy": 0.0}, "vCPU_hours": 0.03, "longest_run": "Our DFT code, r²SCAN+D4 single point with band energies (14 atoms, 5×5×5 k-mesh, bands at 47 k-points): 7 s on 4 vCPUs (AMD EPYC)"}, {"method": "r²SCAN+rVV10", "program": "our DFT code", "values": {"formation energy": -0.019, "cohesive energy": 4.24}, "vCPU_hours": 0.031, "longest_run": "Our DFT code, r²SCAN+rVV10 relaxation (14 atoms, 5×5×5 k-mesh, 5 steps): 6 s on 4 vCPUs (AMD EPYC)"}, {"method": "SCAN", "program": "VASP 6.6.1", "values": {"formation energy": 0.147}}, {"method": "r²SCAN+rVV10, corrected for spin–orbit coupling", "program": "our DFT code", "structure_from": "r²SCAN+rVV10", "spin_orbit_shift_from": {"formation energy": "r²SCAN+rVV10+SOC in our DFT code"}, "values": {"formation energy": -0.011}, "vCPU_hours": 0.027, "longest_run": "Our DFT code, r²SCAN+rVV10+SOC single point with band energies (14 atoms, 4×4×4 k-mesh, bands at 7 k-points): 6 s on 16 vCPUs (AMD EPYC)"}, {"method": "r²SCAN, corrected for spin–orbit coupling", "program": "our DFT code", "structure_from": "r²SCAN", "spin_orbit_shift_from": {"formation energy": "r²SCAN+SOC in our DFT code"}, "values": {"formation energy": 0.088}, "vCPU_hours": 0.014, "longest_run": "Our DFT code, r²SCAN+SOC single point with band energies (14 atoms, 4×4×4 k-mesh, bands at 7 k-points): 13 s on 4 vCPUs (AMD EPYC)"}], "hybrid functionals": [{"method": "B3LYP", "program": "our DFT code", "values": {"formation energy": 0.418}, "vCPU_hours": 0.47, "longest_run": "Our DFT code, B3LYP relaxation (14 atoms, 4×4×4 k-mesh, 5 steps): 50 s on 16 vCPUs (Intel Xeon)"}, {"method": "HSE06", "program": "our DFT code", "values": {"formation energy": 0.231}, "vCPU_hours": 0.5, "longest_run": "Our DFT code, HSE06 single point with band energies (14 atoms, 5×5×5 k-mesh, bands at 1 k-point): 41 s on 16 vCPUs (Intel Xeon)"}, {"method": "HSE06", "program": "VASP 6.6.1", "values": {"formation energy": 0.222}}, {"method": "HSE06+D3", "program": "our DFT code", "values": {"formation energy": 0.053}, "vCPU_hours": 0.51, "longest_run": "Our DFT code, HSE06+D3 relaxation (14 atoms, 4×4×4 k-mesh, 5 steps): 90 s on 16 vCPUs (Intel Xeon)"}, {"method": "HSEsol", "program": "our DFT code", "values": {"formation energy": 0.106}, "vCPU_hours": 0.49, "longest_run": "Our DFT code, HSEsol relaxation (14 atoms, 4×4×4 k-mesh, 4 steps): 64 s on 16 vCPUs (Intel Xeon)"}, {"method": "PBE0", "program": "our DFT code", "values": {"formation energy": 0.224}, "vCPU_hours": 0.26, "longest_run": "Our DFT code, PBE0 relaxation (14 atoms, 4×4×4 k-mesh, 5 steps): 29 s on 16 vCPUs (AMD EPYC)"}, {"method": "r²SCAN0", "program": "our DFT code", "values": {"formation energy": 0.121}, "vCPU_hours": 0.35, "longest_run": "Our DFT code, r²SCAN0 relaxation (14 atoms, 4×4×4 k-mesh, 5 steps): 49 s on 16 vCPUs (AMD EPYC)"}, {"method": "r²SCANh", "program": "our DFT code", "values": {"formation energy": 0.099}, "vCPU_hours": 0.3, "longest_run": "Our DFT code, r²SCANh single point with band energies (14 atoms, 5×5×5 k-mesh, bands at 1 k-point): 30 s on 16 vCPUs (Intel Xeon)"}, {"method": "HSE06, corrected for spin–orbit coupling", "program": "our DFT code", "structure_from": "HSE06", "spin_orbit_shift_from": {"formation energy": "r²SCAN+SOC in our DFT code"}, "values": {"formation energy": 0.238}, "vCPU_hours": 0.28, "longest_run": "Our DFT code, HSE06+SOC single point with band energies (14 atoms, 3×3×3 k-mesh, bands at 1 k-point): 59 s on 16 vCPUs (AMD EPYC)"}]}, "without_a_value": [{"methods": ["revTPSS in VASP"], "why": "Our set-up doesn't run it."}, {"methods": ["r²SCAN-L in VASP"], "why": "Our set-up doesn't run it."}]}